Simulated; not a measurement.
{"fragment": "Co(CH3C(CH2)CH3)(tmeda)Cl", "formula": "CoC10H24N2Cl", "abbreviations": {"tmeda": "tetramethylethylenediamine, C6H16N2"}, "face": "CoAl(110)", "about": "Part of a network of reactions for the thermal atomic layer deposition of CoAl on itself. The slab was cut from the crystal at rev-vdW-DF2's lattice (a = 2.839 Å), and is 6.2 Å thick, with its lowest 50% of atoms held and Al and Co outermost. It's the face that NiAl and RhAl have lowest in rev-vdW-DF2, and its surface energy is 5% above that of CoAl's own lowest, (210), at the middle of the film's range of chemical potentials. In rev-vdW-DF2's tests of this slab with Cl, CO and an adatom, a finer k-mesh than the energies' moved an energy of adsorption by up to 0.02 eV (0.8%), a wider cell (where the site was the same) by 0.006 eV (0.3%), and more held layers by 0.04 eV (1.9%), where the percentages are of those energies' mean size. The clean slab has no moment in rev-vdW-DF2, but r²SCAN+rVV10 has a magnetic state that is 41 meV an atom lower, which isn't used.", "method": "Plane-wave PAW DFT. rev-vdW-DF2 made the structures and vibrations, from starts that learned potentials proposed, and r²SCAN+rVV10, optB88-vdW and RPBE are single points on those structures. optB88-vdW is close kin to rev-vdW-DF2, so their agreement shows little, and RPBE has no dispersion, so it binds large fragments too weakly. A star marks what is adsorbed. Each fragment is alone in its cell on a clean face, where a film that grows is crowded and rough. Energies are electronic, with no zero-point energy unless they say so. The slab is Al56Co56, with its lowest 56 atoms held, in a cell of 1.60 nm² by 25 Å, with a dipole correction. Its k-mesh is 2×2 shifted for structures and 2×2 shifted for energies, which are extrapolated from a Gaussian smearing of 0.2 eV. Each energy had a search for lower electronic states. rev-vdW-DF2's also tested for a magnet, and the other methods have spin only where it found one. Free molecules and solids were relaxed in rev-vdW-DF2 too, in cells and meshes of their own, and each method has one cutoff for them and the slab. Atoms count as bonded within 1.22 times the sum of their covalent radii plus 0.1 Å, and hollows of different stacking aren't told apart. Wavenumbers are with the slab held still, so by the reduced mass the stretch of a bond to one of its atoms is too low, by up to about half where that atom is much the lighter.", "search": "The learned potential PET-MAD relaxed 112 starts, which were made by docking it at random sites. It then tried 96 changes to the lowest. Another learned potential relaxed 144 more starts. DFT relaxed 4 of the proposed structures.", "known_errors": ["Against 9 binding energies of H, O and small molecules on Ru, Rh and Ir, derived from measurements, the mean absolute error was 0.33 eV (29% of the mean size) in rev-vdW-DF2, 0.49 (43%) in r²SCAN+rVV10, 0.33 (29%) in optB88-vdW and 0.29 (25%) in RPBE. In rev-vdW-DF2, all of them were too strong. RPBE's error is mostly that of NH₃ and two alkanes, which it binds too weakly or not at all. In rev-vdW-DF2, 7 differences between them of over 0.2 eV (0.61 on average) were 25% off, and 100% had the right sign. So rev-vdW-DF2 missed our pass mark (0.2 eV and 25%, with differences under 50% off and 85% right in sign). Trends between faces are barely tested. No measured case had a halogen, a precursor or a large ligand, or was on Mo or a compound.", "In all 26 whole reactions that were checked against tabulated enthalpies (of metal halides, carbonyls and RuO₄), all four methods put the way from the gaseous precursor to the film too far uphill, by a mean 1.6 to 1.9 eV a molecule (47% to 57% of the mean size). Their spread doesn't show this error, and how it's shared among the steps is unknown.", "A random 75 early fragments were searched again, about three times as hard and from another seed. In rev-vdW-DF2 that found a state over 0.1 eV lower (3% of a mean formation energy) in 6 of them, by at most 0.8 eV. The larger ones among them had had about 50 to 65 starts on PET-MAD, where later ones have 112."], "first_starts_that_became_something_else_on_PET-MAD": {"Co(CH3C(CH2)CH3)(tmeda)* + Cl*": 5, "Co(CH3C(CH)CH3)(tmeda)Cl* + H*": 3, "Co(CH3C(CH)CH3)(tmeda)* + Cl* + H*": 2, "CoH(CH3C(CH)CH3)(tmeda)Cl*": 1, "others": 1}, "formation_energy_eV": {"reaction": "Co(solid) + 10 CH4(g) + 2 NH3(g) + HCl(g) → Co(CH3C(CH2)CH3)(tmeda)Cl* + 11.5 H2(g)", "rev-vdW-DF2": 6.84, "r²SCAN+rVV10": 7.76, "optB88-vdW": 6.72, "RPBE": 11.7, "range": "4.98 eV, 60% of their mean size (1.04 eV without RPBE)", "signs": "agree"}, "in_rev-vdW-DF2": {"bonded": "Co to 2 Al and 2 Co; C to 1 Al and 2 Co; H to 1 Co (×3); N to 1 Al; Cl to 1 Al and 2 Co", "bonds_to_the_slab_Å": {"Co1–Al(s)": [2.38, 2.43], "Co1–Co(s)": [2.72, 2.78], "C2–Co(s)": [2.07, 2.36], "C2–Al(s)": [2.36], "H3–Co(s)": [1.69], "H4–Co(s)": [1.67], "H24–Co(s)": [1.81], "N29–Al(s)": [2.46], "Cl38–Co(s)": [2.32, 2.46], "Cl38–Al(s)": [2.79]}, "own_bonds_Å": {"Co1–C2": 1.98, "C2–H3": 1.2, "C2–H4": 1.2, "Co1–C5": 2.0, "C2–C5": 1.47, "C5–C6": 1.52, "C5–C10": 1.52, "C14–N18": 1.48, "N18–C19": 1.48, "N18–C23": 1.48, "C23–C26": 1.53, "C26–N29": 1.49, "N29–C30": 1.48, "N29–C34": 1.48, "Co1–Cl38": 2.37}, "bader_charge_e": -1.27, "bader_charges_e": {"Co1": -0.01, "C2": -0.52, "C5": -0.08, "C6": 0.02, "C10": 0.02, "C14": 0.29, "N18": -0.93, "C19": 0.31, "C23": 0.3, "C26": 0.3, "N29": -1.03, "C30": 0.29, "C34": 0.29, "Cl38": -0.59}, "work_function_eV": {"clean": 5.01, "with_it": 3.57}, "d_band_centre_of_the_bonded_atoms_when_clean_eV": -0.72, "moment_of_the_cell_μB": 1.18, "largest_move_of_a_slab_atom_Å": 0.29, "wavenumbers_cm-1": "60 63 67 79 91 105 116 117 125 138 150 157 161 171 177 183 198 204 216 222 246 251 261 275 281 298 309 317 390 392 416 422 431 437 458 469 499 531 617 762 785 805 842 925 952 961 972 981 994 1003 1012 1025 1042 1043 1075 1078 1087 1136 1144 1156 1170 1214 1222 1227 1234 1273 1301 1323 1341 1356 1364 1369 1386 1387 1410 1410 1421 1422 1424 1426 1426 1432 1438 1444 1445 1447 1449 1452 1460 1496 1833 1954 2580 2863 2876 2880 2884 2890 2899 2903 2953 2965 2967 2975 2979 2986 2997 3003 3006 3007 3012 3023 3053 3084", "poses_and_their_eV_above_it_on_the_structures_mesh": [["Co to 2 Al and 2 Co; C to 1 Al and 2 Co; H to 1 Co (×3); N to 1 Al; Cl to 1 Al and 2 Co", 0.0], ["Co to 1 Al and 1 Co; C to 1 Co; H to 1 Co (×2); N to 1 Al; Cl to 1 Co", 0.04], ["Co to 1 Al and 2 Co; C to 1 Co; H to 1 Co; N to 1 Al; Cl to 1 Co", 0.07], ["Co to 2 Al and 1 Co; C to 1 Al and 1 Co; H to 1 Co; Cl to 1 Co", 0.36]], "structure_Å": "Co1 0.00 0.00 1.78; C2 -0.01 -1.97 1.59; H3 -0.85 -2.83 1.51; H4 1.09 -2.44 1.46; C5 -0.03 -1.58 3.01; C6 -1.33 -1.80 3.75; H7 -1.42 -1.13 4.63; H8 -1.39 -2.84 4.13; H9 -2.21 -1.62 3.11; C10 1.19 -1.94 3.84; H11 1.24 -1.38 4.78; H12 2.13 -1.79 3.29; H13 1.13 -3.01 4.12; C14 2.28 1.31 3.48; H15 2.70 1.98 4.26; H16 2.34 0.28 3.83; H17 2.88 1.40 2.57; N18 0.87 1.65 3.19; C19 0.07 1.59 4.44; H20 0.13 0.58 4.86; H21 -0.98 1.82 4.21; H22 0.44 2.30 5.20; C23 0.77 3.01 2.60; H24 1.22 2.90 1.57; H25 -0.29 3.24 2.49; C26 1.55 4.15 3.27; H27 1.40 4.15 4.37; H28 2.62 4.01 3.07; N29 1.18 5.48 2.73; C30 -0.17 5.88 3.17; H31 -0.40 6.87 2.76; H32 -0.23 5.91 4.28; H33 -0.94 5.18 2.79; C34 2.14 6.47 3.24; H35 1.89 7.46 2.84; H36 3.16 6.21 2.91; H37 2.12 6.51 4.35; Cl38 -2.15 0.98 1.84; Al(s) 1.31 0.83 -0.09; Al(s) -1.06 -0.83 -0.18; Co(s) -1.08 1.61 -0.12; Co(s) 1.25 -1.70 -0.03; Co(s) -0.98 -3.26 -0.12; Co(s) 1.26 3.31 -0.19; Al(s) 1.29 5.73 0.29; Al(s) -3.43 2.54 -0.09; Co(s) -3.34 0.04 -0.12"}, "notes_on_the_results": {"doubts": ["It has a moment, but r²SCAN+rVV10 would make the whole slab a magnet. So that method ran without spin, and its energy includes rev-vdW-DF2's change with spin, of -0.05 eV."]}, "run_times": ["a search for a fragment's poses with the learned potential PET-MAD (150 atoms): 1,753 s on 16 vCPUs (AMD EPYC).", "relaxations with a learned potential, and not DFT (150 atoms): 60 s on one shared H100.", "rev-vdW-DF2 relaxation of a slab, 5 runs (112 to 150 atoms): 90 to 1,317 s each on 16 vCPUs (AMD EPYC, Intel Xeon).", "rev-vdW-DF2 single point on a slab, with a search for lower electronic states, 5 runs (112 to 150 atoms): 39 to 1,662 s each on 16 vCPUs (AMD EPYC, Intel Xeon).", "r²SCAN+rVV10 single point on a slab, with a search for lower electronic states, 2 runs (112 to 150 atoms): 229 to 246 s each on 16 vCPUs (AMD EPYC).", "optB88-vdW single point on a slab, with a search for lower electronic states, 2 runs (112 to 150 atoms): 59 to 1,214 s each on 16 vCPUs (AMD EPYC).", "RPBE single point on a slab, with a search for lower electronic states, 2 runs (112 to 150 atoms): 37 to 1,097 s each on 16 vCPUs (AMD EPYC, Intel Xeon).", "rev-vdW-DF2 force constants of an adsorbate by finite differences in the DFT code, 7 runs (150 atoms): 1,421 to 4,550 s each on 16 vCPUs (AMD EPYC, Intel Xeon)."]}